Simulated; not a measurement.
{"formula": "Rb2ZrMo3O12", "space_group": "C2/c", "property": "refractive index and optical absorption", "method": {"name": "r²SCAN by independent particles, moved to HSE06's gap, without excitons, local fields, phonons or spin–orbit coupling", "program": "dft", "known_error": "In our tests on 54 crystals with direct gaps over 1.2 eV, it missed the refractive index measured below the gap by 3% on average, while Abbe numbers were about a quarter too high, and absorption near the edge was often only half the measured."}, "notes": ["The onsets share the error of HSE06's gap. In our tests on 35 oxides of early transition metals to which it gave over 4 eV, HSE06's gap was always wider than the measured one, mostly an edge of absorption, by 1.0 eV on average.", "Coordinates of k are in the reciprocal axes of the conventional cell.", "The remaining notes are on the crystal's structure and ground state.", "In a wide-gap oxide of Ti, V, Nb, Ta, Mo or W, the gap in r²SCAN is typically 0 to 15% below the measured edge of absorption, by our tests."], "structure": {"cell": {"a": 18.729, "b": 6.856, "c": 10.695, "beta": 105.46}, "sites": [["Rb", "8f", 0.166, 0.4519, 0.0571], ["Zr", "4a", 0, 0, 0], ["Mo", "4e", 0, 0.6083, 0.25], ["Mo", "8f", 0.1368, 0.1038, 0.3271], ["O", "8f", 0.0202, 0.2435, 0.8955], ["O", "8f", 0.0759, 0.4639, 0.2538], ["O", "8f", 0.078, 0.1592, 0.4342], ["O", "8f", 0.0858, 0.0824, 0.1568], ["O", "8f", 0.1754, 0.1215, 0.8746], ["O", "8f", 0.211, 0.2607, 0.3475]], "relaxed_in": "r²SCAN", "starting_structure": "a calculated one from the Materials Cloud three-dimensional crystals database, as copied in the data set Massive Atomic Diversity"}, "values": {"refractive_index_at_long_wavelengths": 1.85, "electronic_permittivity": 3.43, "refractive_index_at_589_nm": 1.9, "refractive_index_at_589_nm_by_polarisation": {"along c": 1.86, "along b": 1.9, "perpendicular to the bc plane": 1.93}, "birefringence_at_long_wavelengths": 0.062, "birefringence_at_589_nm": 0.066, "abbe_number": 28, "onset_of_direct_absorption_at_1_per_μm_eV": 5.17, "onset_above_band_gap_eV": 0.1, "onset_of_direct_absorption_at_10_per_μm_eV": 5.35, "direct_absorption_at_589_nm_per_μm": 0, "efficiency_of_an_ideal_solar_cell_0.5_μm_thick_by_direct_absorption_percent": 0.0}, "ground_state": {"method": "r²SCAN", "program": "dft", "energy_above_hull_meV_per_atom": 4, "magnetic_order": "none"}, "notes_on_the_results": {"notes": ["Every transition is moved up by 1.04 eV, which makes the least direct gap 5.07 eV, as in HSE06. That is also its band gap.", "The transition across r²SCAN's least direct gap, at the zone-boundary point k = (1, 0, 0), is forbidden or nearly so: its Kane energy 2|p|²/m is under 0.01 eV. The first transition at that point whose mean Kane energy is 1 eV or more lies 0.76 eV higher.", "Some polarisation reaches 1 per μm at 5.12 eV, and at 5.24 eV all of them do, a spread of 0.12 eV. The first polarisation lies along b and the last at 13° from a, 90° apart.", "Up to 12 eV, the mean ε₂, smoothed by 0.1 eV, has peaks of 6.4 at 6.2 eV and 3.7 at 9.7 eV."]}, "run_times": {"this_property": ["HSE06 single point with band energies (36 atoms, 9 k-points, bands at 6 k-points): 39 s on 16 vCPUs (AMD EPYC).", "r²SCAN single point with independent-particle optics (36 atoms, 30 k-points, 314 bands, k·p interpolation between the k-points): 71 s on 16 vCPUs (AMD EPYC).", "r²SCAN single point with independent-particle optics (36 atoms, 30 k-points, 1 k-point for the optics, 110 empty bands): 32 s on 16 vCPUs (AMD EPYC).", "Together these used 38 vCPU-minutes."]}}